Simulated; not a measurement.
{"formula": "RaPdO3", "space_group": "P6_3/mmc", "property": "electric field gradients and quadrupole couplings", "method": {"name": "r²SCAN", "program": "dft", "known_error": "In our tests on 74 crystals, 83 quadrupole couplings of various elements lay typically 10% from the measured ones, and within 25% four times in five, though small ones can be far off."}, "notes": ["The gradients are for atoms at rest. Vzz is the tensor's principal value of largest size. A coupling is the size of eQVzz/h, for the isotope's tabulated quadrupole moment Q (Stone, IAEA, INDC(NDS)-0833, 2021).", "We haven't compared a gradient at Ra with measurement, so the known error doesn't cover it.", "The values leave out spin–orbit coupling.", "The remaining notes are on the crystal's structure and ground state.", "Nearly all the compounds of Ra from which the hull is built are copies of like elements' compounds, so a missing competing phase is likelier than usual.", "In our tests on compounds of Rh, Ir, Pd, Pt or Au with oxygen or a halogen, the gap in r²SCAN was typically 30 to 50% narrower than HSE06's, which may itself be too wide."], "structure": {"cell": {"a": 5.848, "c": 5.267}, "sites": [["Ra", "2c", "1/3", "2/3", 0.25], ["Pd", "2a", 0, 0, 0], ["O", "6h", 0.8491, 0.6982, 0.25]], "relaxed_in": "r²SCAN", "starting_structure": "a guess, made by putting other elements into another crystal's structure, with its cell estimated from like compounds, by learned potentials and a fit to DFT's volumes"}, "values": {"sites": {"Ra": {"Vzz_1e21_V_per_m2": 33.6, "asymmetry": 0.0}, "Pd": {"Vzz_1e21_V_per_m2": null}, "O": {"Vzz_1e21_V_per_m2": -13.9, "asymmetry": 0.05, "Vzz_axis": "at right angles to c", "isotope": "17O", "quadrupole_coupling_size_MHz": 8.59, "highest_NQR_line_MHz": 2.58}}}, "ground_state": {"method": "r²SCAN", "program": "dft", "energy_above_hull_meV_per_atom": 0, "magnetic_order": "none"}, "notes_on_the_results": {"notes": ["In 10²¹ V/m², Vzz comes out as +2.21 (asymmetry 0.00) at Pd. That isn't given as a value, since it's what is left of large parts that cancel, on which our codes have disagreed.", "Among the atoms of O, Vzz lies along 3 different directions.", "By Löwdin's projections, O's p orbital along the axis of Vzz holds 1.84 electrons, and the two across it 1.52 each on average. These counts move charge from anions to cations, so they compare only between sites with like neighbours, and to about 0.03 electron. In our tests such counts followed large changes of a gradient, but not always those of about 10%."]}, "run_times": {"this_property": ["r²SCAN single point with electric field gradients (10 atoms, 7×7×7 k-mesh): 21 s on 4 vCPUs (Intel Xeon).", "r²SCAN single point (10 atoms, 7×7×7 k-mesh): 21 s on 4 vCPUs (Intel Xeon).", "Together these used 2.8 vCPU-minutes."]}}